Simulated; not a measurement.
{"formula": "Ni2Pt3Cu3", "space_group": "Immm", "property": "plasma frequency and Fermi velocity", "method": {"name": "r²SCAN", "program": "The DFT code and BoltzTraP2 26.3.1", "known_error": "In our tests on 28 metals, its plasma frequencies missed the measured ones by 13% in the median and were mostly too high, most of all in the magnets Fe and FeSn, at 1.7 and 2.6 times the measured."}, "notes": ["BoltzTraP2 interpolated the bands from 3150 irreducible k-points. The sums over the Fermi surface are at 300 K, without spin–orbit coupling. The plasma frequency is Drude's, unscreened. All electrons are taken to have one mean free path λ, which isn't calculated. Correlations that make electrons heavier are left out.", "These are the figures of the magnetic order that is given, and can change much with that order.", "The remaining notes are on the crystal's structure and ground state.", "r²SCAN can give a metal moments that are too large, or that the real one lacks, and can choose the wrong order."], "structure": {"cell": {"a": 3.633, "b": 3.78, "c": 14.933}, "sites": [["Ni", "4i", 0, 0, 0.2499], ["Pt", "2a", 0, 0, 0], ["Pt", "4j", 0.5, 0, 0.3679], ["Cu", "2c", 0.5, 0.5, 0], ["Cu", "4j", 0.5, 0, 0.1304]], "relaxed_in": "r²SCAN", "starting_structure": "a calculated one from the Alexandria database"}, "values": {"plasma_frequency_eV": 3.81, "rms_fermi_velocity_1e5_m_per_s": 3.23, "resistivity_times_mean_free_path_1e-16_ohm_m2": 13.2, "lowest_plasma_frequency_eV": 3.06, "highest_plasma_frequency_eV": 4.44, "resistivity_times_mean_free_path_along_best_axis_1e-16_ohm_m2": 9.95, "resistivity_times_mean_free_path_along_worst_axis_1e-16_ohm_m2": 19.1}, "ground_state": {"method": "r²SCAN", "program": "dft", "energy_above_hull_meV_per_atom": 42, "magnetic_order": "antiferromagnetic"}, "notes_on_the_results": {"notes": ["The plasma frequency is 4.44 eV along a, 3.80 along b and 3.06 along c, with a root mean square of 3.81. On their own k-mesh, these sums have 0.68 states per eV and atom at the Fermi level.", "The resistivity times λ is 9.95 × 10⁻¹⁶ Ω m² along a, 13.3 along b and 19.1 along c, with a harmonic mean of 13.2."]}, "run_times": {"this_property": ["r²SCAN single point with band energies, 29 runs (16 atoms, 512 k-points, spin-polarised): from 52 s (bands at 84 k-points) to 94 s (bands at 239 k-points) on 16 vCPUs (AMD EPYC), summing to 36 min.", "BoltzTraP2, band interpolation and Boltzmann transport, 5 runs (16 atoms): from 10 s (32 bands, 84 irreducible k-points) to 1.7 min (32 bands, 3,150 irreducible k-points) on 4 vCPUs (AMD EPYC), summing to 2.8 min.", "Together these used 9.9 vCPU-hours."]}}